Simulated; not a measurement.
{"formula": "SrHgO2", "space_group": "R-3m", "property": "band gap", "method": {"name": "HSE06, without phonons or spin–orbit coupling, but for the values that name the coupling", "program": "dft", "known_error": "In our tests on 150 semiconductors to which it gave 1 to 4 eV, HSE06 missed the measured gap by 0.3 eV on average, and was up to about 1 eV too narrow in ionic ones."}, "notes": ["The change that spin–orbit coupling makes to the gap is from HSE06 made self-consistent with it.", "Coordinates of k are in the reciprocal axes of the conventional cell.", "The remaining notes are on the crystal's structure and ground state.", "A measured crystal that otherwise matches it is reported with a distortion to a lower symmetry, which the calculated one lacks."], "structure": {"cell": {"a": 3.834, "c": 19.059}, "sites": [["Sr", "3a", 0, 0, 0], ["Hg", "3b", 0, 0, 0.5], ["O", "6c", 0, 0, 0.3969]], "relaxed_in": "r²SCAN", "starting_structure": "a measured one from the Crystallography Open Database"}, "values": {"band_gap_eV": 3.97, "gap_type": "indirect", "valence_top_at": "zone-boundary point k = (0, 0, 1.5)", "conduction_bottom_at": "Γ", "least_direct_gap_eV": 4.23, "least_direct_gap_at": "zone-boundary point k = (0.5, 0, 0.5)", "band_gap_with_spin_orbit_eV": 3.96, "least_direct_gap_with_spin_orbit_eV": 4.17}, "ground_state": {"method": "r²SCAN", "program": "dft", "energy_above_hull_meV_per_atom": 0, "band_gap_eV": 2.85, "band_gap_with_spin_orbit_eV": 2.82, "magnetic_order": "none"}, "notes_on_the_results": {"notes": ["The remaining notes are on the crystal's structure and ground state.", "The crystal's relaxation began in space group P3_221 with 12 atoms in the primitive cell, and ended within 0.03 Å of the higher symmetry of space group R-3m."]}, "run_times": {"this_property": ["HSE06 single point with band energies, 2 runs (4 atoms): 7 s (108 k-points, bands at 5 k-points) and 7 s (49 k-points, bands at 2 k-points) on 16 vCPUs (AMD EPYC).", "HSE06+SOC single point with band energies (4 atoms, 49 k-points, bands at 2 k-points): 27 s on 16 vCPUs (AMD EPYC).", "Together these used 11 vCPU-minutes."]}}